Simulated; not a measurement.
{"formula": "Mg4AgZn", "space_group": "I422", "property": "orbital make-up of the electronic states", "method": {"name": "r²SCAN, with Löwdin's projections of the states", "program": "our DFT code", "known_error": "In our tests on 61 crystals, our DFT code and VASP agreed within 0.05 eV on a centre and 1 point on a share nine times in ten, but another choice of orbitals often changes a share by 10 to 60% of itself, and typically moves a centre by 0.1 eV, or by 0.3 for an early metal's d and 0.7 for a metal's p."}, "notes": ["Our DFT code projects the states on free atoms' orbitals, made orthogonal by Löwdin's method, and our own script averages over energy, so counts and shares are approximate.", "A shell's centre is the mean energy of the middle 80% of its filled states, over all its element's atoms, and its marks are the means around their 10% and 90% points. Its count includes its share of the bonds, so a formally empty shell has one too.", "In our tests against measurement (in arXiv:1505.05245 and arXiv:2007.11150), r²SCAN put the d states of Zn and Cd 1.6 to 3.2 eV too high.", "Energies are from the Fermi level, and states are counted down to −12 eV, or −17 for Zn 3d. A shell may have gaps between its marks, so its centre is a mean and needn't be a level. Weight in a distant band can pull a mark far out, and the centre too.", "Densities of states are of both spins, and are converged to about 5%, except beside narrow peaks and in dips. Those at the Fermi level are averaged over about 0.1 eV, so beside a steep edge they take in its tail."], "caution": "Some of these results are doubtful; see the notes after them.", "structure": {"cell": {"a": 6.698, "c": 5.32}, "sites": [["Mg", "8j", 0.1623, 0.6623, 0.25], ["Ag", "2a", 0, 0, 0], ["Zn", "2b", 0, 0, 0.5]], "relaxed_in": "r²SCAN", "starting_structure": "a calculated one from the Alexandria database"}, "values": {"filled_shells": {"Ag 4d": {"electrons_per_atom": 9.9, "centre_eV": -5.73, "lower_mark_eV": -6.1, "upper_mark_eV": -5.3}, "Zn 3d": {"electrons_per_atom": 10.0, "centre_eV": -7.74, "lower_mark_eV": -7.9, "upper_mark_eV": -7.6}}, "states_at_the_fermi_level_per_eV_per_atom": 0.31, "mean_states_per_eV_per_atom_in_ranges_from_the_fermi_level": {"−1.5 to 0 eV": 0.35, "−0.3 to 0 eV": 0.3, "0 to 0.3 eV": 0.32, "0 to 1.5 eV": 0.34}, "shares_at_the_fermi_level_percent": {"Ag 4d": 2, "the rest": 98}, "states_at_the_fermi_level_per_eV_per_atom_of_its_element": {"Ag 4d": 0.029, "Zn 3d": 0.005}}, "ground_state": {"method": "r²SCAN", "program": "our DFT code", "energy_above_hull_meV_per_atom": 22, "magnetic_order": "none"}, "notes_on_the_results": {"notes": ["Within 1.5 eV of the Fermi level the density of states, per eV and atom and averaged over about 0.1 eV, is highest (0.39) at +0.50 eV. Within 1.5 eV of the Fermi level it is lowest (0.30) at −0.10 eV.", "The rest of the states lies in shells that aren't named, such as most elements' outer s, or in no orbital, as between the atoms. At the Fermi level it is so large that the named shells are a poor description. Most metals' empty p shells aren't projected on, so their neighbours' counts and shares take in part of that weight."]}, "run_times": {"this_property": ["Our DFT code, r²SCAN single point with density of states (6 atoms, 9×9×9 k-mesh, 16×16×16 k-mesh for the density of states): 14 s on 16 vCPUs (AMD EPYC)."]}}